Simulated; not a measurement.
{"formula": "Ca2CoCu3Ge4", "space_group": "P-4m2", "property": "relaxed structure and formation energy", "method": {"name": "r²SCAN", "program": "dft", "known_error": "On magnetic metals in our tests, it missed measured formation enthalpies by 0.08 eV per atom and volumes by 2% on average. Its competing phases and elements may have used any of our builds. Put on one zero, their energies agreed within 0.13 meV per atom in nine of ten, but about one magnetic run in fifty ended in another state."}, "notes": ["A learned potential took the relaxation's first steps, and DFT finished it. No distortion of lower symmetry was looked for, except any that an order of spins or orbitals brings, so the crystal may be unstable against one.", "The hull is built from a list of measured and predicted phases of these elements, in the same method. Most of those were relaxed by a learned potential and then loosely by DFT, which in a few left the potential's cell as it was.", "In our tests the cohesive energies of 22 transition metals missed by 0.4 eV per atom on average, and a compound carries its elements' errors in proportion.", "The states at the Fermi level are averaged over about 0.1 eV.", "A label such as Cu1 counts that element's sites, in the structure's order.", "Our list of phases has no other structure of this formula, so none was compared.", "r²SCAN puts the magnetic metals Cr, Fe and Co too low in energy beside many of their compounds, so one that has been made can seem unstable, most of all where that element is among its competing phases. In our tests, the formation energies of CoSb, Co₂P, Zr₂Co, HfCo₂, FeGe, FeSi and Cr₃Si lay about 0.1 to 0.2 eV per atom above measured ones, but those of Pt's alloys with Cr or Fe (CrPt₃, FePt, FePt₃ and Fe₃Pt) lay about as far below.", "r²SCAN can give a metal moments that are too large, or that the real one lacks, and can choose the wrong order."], "structure": {"cell": {"a": 4.096, "c": 10.194}, "sites": [["Ca", "2g", 0, 0.5, 0.2448], ["Co", "1a", 0, 0, 0], ["Cu", "1b", 0.5, 0.5, 0], ["Cu", "2g", 0, 0.5, 0.6361], ["Ge", "1c", 0.5, 0.5, 0.5], ["Ge", "1d", 0, 0, 0.5], ["Ge", "2g", 0, 0.5, 0.8728]], "relaxed_in": "r²SCAN", "before_relaxation": {"source": "a calculated one from the Alexandria database", "space_group": "P-4m2", "cell": {"a": 4.161, "c": 10.097}, "sites": [["Ca", "2g", 0, 0.5, 0.2454], ["Co", "1a", 0, 0, 0], ["Cu", "1b", 0.5, 0.5, 0], ["Cu", "2g", 0, 0.5, 0.6379], ["Ge", "1c", 0.5, 0.5, 0.5], ["Ge", "1d", 0, 0, 0.5], ["Ge", "2g", 0, 0.5, 0.8786]]}}, "values": {"formation_energy_eV_per_atom": -0.359, "energy_above_hull_meV_per_atom": 50, "cohesive_energy_eV_per_atom": 3.97, "band_gap_eV": 0.0, "states_at_fermi_level_per_eV_per_atom": 0.37, "unenhanced_sommerfeld_coefficient_mJ_per_K2_per_mol_of_atoms": 0.88, "density_g_per_cm3": 6.02, "volume_Å3_per_atom": 17.1, "magnetic_order": "antiferromagnetic", "kind_of_order_is_decided_in_this_method": true, "net_moment_μB_per_formula_unit": 0.0, "dimensions_of_bonding": 3, "is_polar": false, "nearest_neighbours_Å": {"Cu–Ge": 2.41, "Co–Ge": 2.42, "Ca–Ge": 3.13}, "neighbours": {"Ca": "8 Ge (4 at 3.13 and 4 at 3.31 Å), 6 Cu (4 at 3.14 and 2 at 3.23 Å) and 2 Co at 3.23 Å [1 more Ge at 3.79 Å]", "Co": "4 Ge at 2.42 Å, 4 Cu at 2.90 Å and 4 Ca at 3.23 Å", "Cu1": "4 Ge at 2.42 Å, 4 Co at 2.90 Å and 4 Ca at 3.23 Å", "Cu2": "5 Ge (1 at 2.41 and 4 at 2.47 Å) and 4 Ca at 3.14 Å", "Ge1 and Ge2": "4 Cu at 2.47 Å, 4 Ge at 2.90 Å and 4 Ca at 3.31 Å [distorted cuboctahedron]", "Ge3": "3 Cu (1 at 2.41 and 2 at 2.42 Å), 2 Co at 2.42 Å and 4 Ca at 3.13 Å"}, "lowest_mixture_of_other_formulas": [{"formula": "CaCu2Ge2", "space_group": "I4/mmm", "share_of_atoms": 0.75, "formation_energy_eV_per_atom": -0.414, "structure_is_from": "the Materials Project"}, {"formula": "CaCo2Ge2", "space_group": "I4/mmm", "share_of_atoms": 0.25, "formation_energy_eV_per_atom": -0.398, "structure_is_from": "the Materials Project"}], "energy_above_that_mixture_meV_per_atom": 50}, "notes_on_the_results": {"notes": ["The formation energy is relative to fcc Ca, ferromagnetic fcc Co (lower in r²SCAN than its usual form), fcc Cu and diamond Ge."]}, "run_times": {"relaxation_and_ground_state": ["The learned potential PET-OMat, first guess at the structure, which DFT may not use (10 atoms): 14 s on 4 vCPUs (Intel Xeon).", "r²SCAN single point, 4 runs (10 atoms): from 14 s (64 k-points, spin-polarised) to 30 s (256 k-points, spin-polarised, light settings) on 4 vCPUs (Intel Xeon), summing to 86 s.", "r²SCAN single point, 9 runs (spin-polarised): from 17 s (20 atoms, 128 k-points, light settings) to 2.1 min (40 atoms, 144 k-points) on 16 vCPUs, summing to 6.0 min.", "r²SCAN relaxation, 4 runs (spin-polarised): from 21 s (10 atoms, 256 k-points, 5 steps) to 2.5 min (40 atoms, 81 k-points, 4 steps) on 16 vCPUs (AMD EPYC), summing to 3.8 min.", "r²SCAN single point with band energies (20 atoms, 288 k-points, bands at 90 k-points, spin-polarised): 90 s on 16 vCPUs (AMD EPYC).", "Together these used 3.1 vCPU-hours."]}}